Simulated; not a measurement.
{"formula": "Hg2Ni2OF6", "space_group": "Fd-3m", "property": "lattice thermal conductivity", "of": {"temperature_K": 600}, "method": {"name": "the phonons' Boltzmann equation with three-phonon, four-phonon and isotope scattering but none by spins, and wave-like tunnelling between branches, on forces from r²SCAN+U", "program": "The DFT code, phono3py 4.13 and FourPhonon 1.3, with our own scripts for the force constants", "known_error": "In our test of r²SCAN near 300 K on 7 crystals with such strongly damped phonons, it was typically a factor of 1.4 from the measured value, and mostly too low. None of those was a metal or a magnet, or held hydrogen."}, "notes": ["The conductivity is a mean over directions, for the perfect lattice as it is at 0 K, whether or not that survives to this temperature.", "The force constants were fitted to the forces in 32 randomly displaced supercells, with Born charges found by perturbation theory with PBEsol+U, on the crystal as relaxed in that, with a U of 6.2 eV on Ni.", "The strongest bonds set the cubic forces' share, which says little of a loosely held atom.", "The carriers' medians are weighted by the heat that each mode carries, and that of the free path needn't be the product of the other two. These medians follow whichever modes still carry the heat, so more scattering can raise them.", "Branches are counted from the lowest at each wavevector.", "The phonons' mesh has 343 wavevectors, and a listed mode's share of the heat is that of all its equivalent wavevectors together. The modes nearest Γ also stand for the longer waves that the mesh misses, so their shares, and those of the lowest frequencies, depend on the mesh. The four-phonon rates are sampled at random, so the lifetime and share of a mode that is scattered mostly that way can be far off.", "Tunnelling between branches is in the conductivity, and is left out of the shares of the heat and of the medians.", "The heat capacity and the diffusivity too are the vibrations' alone.", "Wavevectors q are in the reciprocal axes of the conventional cell.", "The values leave out spin–orbit coupling.", "The remaining notes are on the crystal's structure and ground state.", "In our tests on five chlorides and bromides, the gap in r²SCAN with a U was up to 1.5 eV too narrow. We have tested no fluoride, whose gap may be several eV too narrow.", "With spin–orbit coupling a gap in r²SCAN+U is usually too narrow, so it needn't be nearer the real one than the gap without.", "r²SCAN+U can choose the wrong magnetic order, or give one to a crystal that really has none."], "caution": "Some of these results are doubtful; see the notes after them.", "structure": {"origin_choice": 2, "cell": {"a": 10.363}, "sites": [["Hg", "16c", 0, 0, 0], ["Ni", "16d", 0.5, 0.5, 0.5], ["O", "8a", 0.125, 0.125, 0.125], ["F", "48f", 0.426, 0.125, 0.125]], "relaxed_in": "r²SCAN+U (U = 2.4 eV on Ni)", "starting_structure": "a measured one from the Crystallography Open Database"}, "values": {"conductivity_W_per_m_K": 1.9, "isotopically_pure_conductivity_W_per_m_K": 1.9, "conductivity_in_100_nm_grains_W_per_m_K": 1.6, "frequency_below_which_heat_is_carried_in_100_nm_grains_cm-1": {"50%": 46, "90%": 302}, "percent_of_heat_by_the_lowest_three_branches_in_100_nm_grains": 59, "lattice_thermal_diffusivity_mm2_per_s": 0.59, "isochoric_heat_capacity_MJ_per_m3_K": 3.15, "heat_carriers": {"median_free_path_nm": 13, "median_speed_km_per_s": 1.8, "median_lifetime_ps": 6.0, "percent_of_heat_capacity_that_carries_half_the_heat": 0.65}, "frequency_below_which_heat_is_carried_cm-1": {"50%": 40, "90%": 273}, "percent_of_heat_by_frequency_cm-1": {"0 to 50": 60, "50 to 100": 14, "100 to 150": 8, "150 to 200": 3, "200 to 250": 3, "250 to 300": 5, "300 to 350": 3, "350 to 400": 1, "400 to 450": 3, "over 450": 2}, "percent_of_heat_by_branch": {"1": 20, "2": 24, "3": 22, "4": 1, "5": 0, "6": 3, "7 to 66": 30}, "modes_that_carry_the_most_heat": [{"branch": 3, "at": "q = (1/7, 1/7, 1/7)", "equivalent_wavevectors": 8, "frequency_cm-1": 35, "speed_km_per_s": 4.1, "lifetime_ps": 12, "percent_of_heat": 10.1}, {"branch": 3, "at": "q = (2/7, 0, 0)", "equivalent_wavevectors": 6, "frequency_cm-1": 41, "speed_km_per_s": 3.9, "lifetime_ps": 14, "percent_of_heat": 7.9}, {"branch": 2, "at": "q = (1/7, 1/7, 1/7)", "equivalent_wavevectors": 8, "frequency_cm-1": 16, "speed_km_per_s": 2.0, "lifetime_ps": 29, "percent_of_heat": 6.0}, {"branch": 1, "at": "q = (1/7, 1/7, 1/7)", "equivalent_wavevectors": 8, "frequency_cm-1": 16, "speed_km_per_s": 2.0, "lifetime_ps": 29, "percent_of_heat": 6.0}, {"branch": 2, "at": "q = (2/7, 2/7, 0)", "equivalent_wavevectors": 12, "frequency_cm-1": 26, "speed_km_per_s": 1.8, "lifetime_ps": 20, "percent_of_heat": 4.0}, {"branch": 2, "at": "q = (3/7, 1/7, 1/7)", "equivalent_wavevectors": 24, "frequency_cm-1": 30, "speed_km_per_s": 1.8, "lifetime_ps": 9.4, "percent_of_heat": 3.4}, {"branch": 3, "at": "q = (2/7, 2/7, 0)", "equivalent_wavevectors": 12, "frequency_cm-1": 53, "speed_km_per_s": 3.1, "lifetime_ps": 4.5, "percent_of_heat": 2.7}, {"branch": 1, "at": "q = (3/7, 1/7, 1/7)", "equivalent_wavevectors": 24, "frequency_cm-1": 29, "speed_km_per_s": 1.7, "lifetime_ps": 7.5, "percent_of_heat": 2.4}], "heat_capacity_weighted_anharmonic_linewidth_percent_of_frequency": 7.2, "cubic_forces_at_classical_thermal_displacements_percent_of_harmonic": 28, "four_phonon_percent_of_heat_carrying_phonons_scattering": 20, "tunnelling_percent_of_conductivity": 35}, "ground_state": {"method": "r²SCAN+U", "program": "dft", "energy_above_hull_meV_per_atom": 0, "magnetic_order": "antiferromagnetic"}, "notes_on_the_results": {"notes": ["The forces are those of the antiferromagnetic state that was calculated, at 0 K. Its spins then have less symmetry than the crystal, so the fit averages the force constants over their domains, and misses the harmonic forces by 1.8%. Heat that the spins carry is left out, and so is their scattering of phonons. That scattering would lower the lattice's part, above all where the spins are disordered. In our test at 300 K, MnF₂, MnO and MnTe, and NiO and Fe₂O₃ with a U, came out at 0.7 to 1.4 times their measured conductivities, but Cr₂O₃ at 3.4 times.", "The conductivity would be 17% higher without four-phonon scattering, and unchanged in the relaxation-time approximation.", "Our own correction for the longest sound waves, which phono3py's mesh samples poorly, gives 10% of the conductivity.", "The grains' walls are taken to scatter every phonon. The conductivity in grains includes 0.65 W/(m K) of tunnelling, which was calculated again with the walls' scattering added to the modes' widths.", "Tunnelling isn't calculated again for the mean values without four-phonon scattering and with one isotope of each element, but is held at 0.65 W/(m K).", "By the fitted force constants, the lowest optical mode at Γ is 60 cm⁻¹, with 98% of its kinetic energy on Hg; and the lowest mode of the waves that double the cell, at L, is 45 cm⁻¹, moving the atoms mostly across the wavevector, with 90% of its kinetic energy on Hg. A mode can be low because its atoms are heavy, so these shares needn't show which atom is held most loosely.", "At 600 K its phonons are strongly damped. Heat then also shifts their frequencies, which is left out, and can change the value by a third or more.", "A separate calculation of its harmonic spectrum, by frozen waves, found no imaginary mode at its own wavevectors."]}, "run_times": {"this_property": ["Drawing of randomly displaced supercells: 1 s on 4 vCPUs (Intel Xeon).", "r²SCAN+U single point, 36 runs (spin-polarised): from 37 s (66 atoms, 9 k-points) to 4.0 min (110 atoms, 16 k-points) on 16 vCPUs, summing to 63 min.", "PBEsol+U single point, 2 runs (22 atoms, spin-polarised): 19 s (4×4×4 k-mesh) and 32 s (5×5×5 k-mesh) on 4 vCPUs (AMD EPYC).", "PBEsol+U single point (22 atoms, 6×6×6 k-mesh, spin-polarised): 22 s on 16 vCPUs (AMD EPYC).", "PBEsol+U relaxation (22 atoms, 4×4×4 k-mesh, spin-polarised, 4 steps): 12 s on 16 vCPUs (AMD EPYC).", "PBEsol+U single point with band energies, 2 runs (22 atoms, 5×5×5 k-mesh, spin-polarised): 12 s (bands at 4 k-points) and 23 s (bands at 95 k-points) on 16 vCPUs (AMD EPYC).", "PBEsol+U DFPT permittivity and Born charges with their ground state (22 atoms, 75 k-points, further k-points of its own for the field's response, spin-polarised): 1.8 min on 16 vCPUs (AMD EPYC).", "phono3py and FourPhonon, phonon Boltzmann transport with three-phonon scattering and randomly sampled four-phonon processes, after a fit of force constants to given forces (22 atoms, 343 three-phonon q-points): 87 s on 16 vCPUs (Intel Xeon).", "Together these used 18 vCPU-hours."]}}